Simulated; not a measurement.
{"formula": "PrPS", "space_group": "Pnma", "property": "effective masses", "method": {"name": "r²SCAN without spin–orbit coupling or phonons, as the bare bands' conductivity masses, averaged over each edge's carriers at 300 K", "program": "Our DFT code and BoltzTraP2 26.3.1", "known_error": "We have no test with 4f electrons in the core, and in our tests against HSE06 with spin–orbit coupling, r²SCAN's mean masses were 8% off for the electrons of 12 semiconductors and 13% off for the holes of nine, which were mostly too light."}, "notes": ["A carrier's mass is the harmonic mean over directions.", "The distance to the next band is the least at one k-point, among the states within 0.1 eV of the edge.", "Real 4f levels, which are left out, can lie within the gap, and then take the place of a band edge.", "Coordinates of k are in the reciprocal axes of the conventional cell.", "The remaining notes are on the crystal's structure and ground state.", "Pr is calculated as trivalent, with its 4f electrons held in the core, so their moment and levels are left out. Its PAW file is pslibrary's, regenerated with an added f projector that was set by agreement with VASP."], "caution": "The crystal's structure or ground state is in some doubt; see the notes after the results.", "structure": {"cell": {"a": 5.638, "b": 5.562, "c": 17.316}, "sites": [["Pr", "4c", 0.0175, 0.25, 0.1372], ["Pr", "4c", 0.4828, 0.25, 0.8517], ["P", "8d", 0.1926, 0.0467, 0.5028], ["S", "4c", 0.016, 0.25, 0.3105], ["S", "4c", 0.487, 0.25, 0.6822]], "relaxed_in": "r²SCAN", "starting_structure": "a calculated one from the Materials Project"}, "values": {"electron_mass_mₑ": 0.33, "electron_masses_by_direction_mₑ": {"along b": 0.3, "along a": 0.31, "along c": 0.4}, "electron_density_of_states_mass_mₑ": 0.33, "effective_density_of_conduction_states_at_300_K_per_cm3": 4.7e+18, "conduction_bottom_at": "Γ", "distance_to_the_next_conduction_band_eV": 0.32, "hole_mass_mₑ": 2.4, "hole_masses_by_direction_mₑ": {"along a": 1.6, "along c": 3.4, "along b": 3.5}, "hole_density_of_states_mass_mₑ": 3.5, "effective_density_of_valence_states_at_300_K_per_cm3": 1.6e+20, "valence_top_at": "near k = (0.4, 0, 0)", "distance_to_the_next_valence_band_eV": 0.0}, "ground_state": {"method": "r²SCAN", "program": "our DFT code", "energy_above_hull_meV_per_atom": 0, "magnetic_order_without_4f_moments": "none"}, "notes_on_the_results": {"notes": ["The remaining notes are on the crystal's structure and ground state.", "Learned potentials relaxed some other structures of this formula and put them higher, and DFT didn't calculate them, so one may still be lower.", "In r²SCAN, a gap as narrow as this crystal's is often half the real one, or less."]}, "run_times": {"this_property": ["Our DFT code, r²SCAN single point with band energies, 6 runs (24 atoms, 50 k-points): from 14 s (bands at 30 k-points) to 79 s (bands at 320 k-points) on 16 vCPUs (AMD EPYC), summing to 4.6 min.", "Our DFT code, r²SCAN single point with band energies (24 atoms, 50 k-points, bands at 1 k-point): 25 s on 4 vCPUs (AMD EPYC).", "BoltzTraP2, band interpolation and Boltzmann transport (24 atoms, 6 bands, 546 irreducible k-points): 14 s on 4 vCPUs (AMD EPYC).", "Together these used 76 vCPU-minutes."]}}